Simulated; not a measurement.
{"formula": "CdS2", "space_group": "Pa-3", "property": "elastic stiffness", "method": {"name": "r²SCAN, from the stresses under strains of about 1% with the atoms relaxed, at 0 K", "program": "dft", "known_error": "In our tests of r²SCAN on semiconductors and insulators without moments, the bulk modulus was typically 6% from the measured one (167 crystals), and the shear modulus 4%, mostly too high (57)."}, "notes": ["The constants are the independent ones, in Voigt's notation.", "The first three moduli are a polycrystal's, as Hill's means of Reuss's and Voigt's bounds, and they give the sound speeds and the Debye temperature. The hydrostatic bulk modulus is a single crystal's, in the limit of zero pressure. The minimum conductivity is Cahill's estimate of what vibrations alone would carry in the same solid fully disordered, at high temperature, and isn't the crystal's.", "An elastically stable crystal can still have unstable vibrations.", "The remaining notes are on the crystal's structure and ground state.", "The gap in r²SCAN is typically 20 to 30% too narrow, by our tests."], "values": {"bulk_modulus_GPa": 66.9, "shear_modulus_GPa": 26.4, "young_modulus_GPa": 70.0, "poisson_ratio": 0.33, "elastically_stable": true, "elastic_constants_GPa": {"C11": 99.0, "C12": 50.9, "C44": 28.1}, "density_g_per_cm3": 4.59, "hydrostatic_bulk_modulus_GPa": 66.9, "bulk_modulus_bounds_GPa": [66.9, 66.9], "shear_modulus_bounds_GPa": [26.3, 26.5], "universal_anisotropy_index": 0.03, "bulk_over_shear_modulus": 2.54, "young_moduli_along_x_y_z_GPa": [64.4, 64.4, 64.4], "linear_compressibilities_along_x_y_z_per_TPa": [4.98, 4.98, 4.98], "longitudinal_sound_speed_km_per_s": 4.72, "transverse_sound_speed_km_per_s": 2.4, "mean_sound_speed_km_per_s": 2.69, "debye_temperature_K": 289, "minimum_lattice_thermal_conductivity_W_per_m_K": 0.69}, "structure": {"cell": {"a": 6.346}, "sites": [["Cd", "4a", 0, 0, 0], ["S", "8c", 0.4054, 0.4054, 0.4054]], "relaxed_in": "r²SCAN", "starting_structure": "a calculated one from the Materials Project"}, "ground_state": {"method": "r²SCAN", "program": "dft", "energy_above_hull_meV_per_atom": 51, "magnetic_order": "none"}, "run_times": {"this_property": ["r²SCAN relaxation in a fixed cell for the elastic constants, 2 runs (12 atoms, 5×5×5 k-mesh, 4 steps): 11 to 12 s each on 16 vCPUs (AMD EPYC)."]}}